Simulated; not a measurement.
{"formula": "Ca2PdGe3", "space_group": "P6/mmm", "property": "phonon-limited electrical resistivity", "method": {"name": "Harmonic phonons and their coupling to the electrons by linear response in r²SCAN, without spin–orbit coupling, and then the Boltzmann equation, whose result our own script scales to the converged plasma energy", "program": "dft", "known_error": "In our tests it gave 0.35 to 1.6 times the measured resistivities of 37 compounds, and typically 0.85 times."}, "notes": ["The mesh of phonons stands for a supercell 13 Å wide. The electrons' smearing of 0.4 eV, with which the phonons were calculated, can hide a weak charge-density wave. For the sums over the Fermi surface, the phonons and their coupling were interpolated onto a much denser mesh.", "The resistivity that is given without an axis is the inverse of the conductivity's mean over directions, the mean free path is a mean too, and the plasma energy a root mean square.", "In our tests on 20 superconductors, λ in r²SCAN was typically 1.5 times the value inferred from experiment."], "caution": "Some of these results are doubtful; see the notes after them.", "structure": {"cell": {"a": 8.489, "c": 4.2}, "sites": [["Ca", "1a", 0, 0, 0], ["Ca", "3f", 0.5, 0, 0], ["Pd", "2d", "1/3", "2/3", 0.5], ["Ge", "6m", 0.1665, 0.333, 0.5]], "relaxed_in": "r²SCAN", "starting_structure": "a calculated one from the Open Quantum Materials Database"}, "values": {"resistivity_300K_microohm_cm": 30, "resistivity_by_axis_300K_microohm_cm": {"a": 33, "c": 26}, "resistivity_rise_300K_percent_per_K": 0.36, "resistivity_77K_microohm_cm": 5.4, "resistivity_of_8nm_wire_along_best_of_three_axes_300K_microohm_cm": 39, "current_weighted_mean_free_path_300K_nm": 12, "drude_lifetime_300K_fs": 14, "electronic_thermal_conductivity_by_wiedemann_franz_300K_W_per_m_K": 24, "plasma_energy_eV": 3.4, "plasma_energy_by_axis_eV": {"a": 3.0, "c": 4.0}, "root_mean_square_fermi_speed_1e6_m_per_s": 0.67, "states_of_both_spins_at_fermi_level_per_eV_per_atom": 0.21, "electron_phonon_coupling_lambda": 0.28, "transport_electron_phonon_coupling": 0.31, "phonon_energy_below_which_half_of_the_transport_coupling_lies_meV": 11, "phonon_energy_below_which_half_of_the_resistivity_at_77K_lies_meV": 10}, "ground_state": {"method": "r²SCAN", "program": "dft", "energy_above_hull_meV_per_atom": 0, "magnetic_order": "none"}, "notes_on_the_results": {"notes": ["In μΩ cm, the resistivity is 1207 times the transport coupling, λ_tr, over the square of the plasma energy in eV, times 0.97 for how fully 300 K excites the phonons, and times 0.97 for the rest: the current favours the states that scatter least, and the bands change within kT of the Fermi level. The rise with temperature and the value at 77 K are by Ziman's formula, which at 77 K lay 10 to 80% above the full Boltzmann equation in our tests.", "The wire is a square one along c, the best of three directions at right angles, whose walls scatter every electron diffusely. Wires in other directions may differ: in our two tests on cubic metals, they gave up to 7% more in NiAl, and about twice as much in ReO₃.", "The mean free path isn't scaled to the converged plasma energy, and its convergence with the mesh for the Fermi surface wasn't checked. With an eighth of the points on the mesh for the Fermi surface, the resistivity comes out 3% lower, and changes by up to 5% along single directions, and the wire's differs by 2%. The full mesh's density of states is within 3% of the converged one. The phonons' own mesh wasn't refined. At q = (0, 0, 0.5) and q = (0.5, 0, 0.5) in the reciprocal axes of the cell that is given, where a distortion would double the primitive cell, the phonons are merely interpolated, so an instability there could be missed."]}, "run_times": {"this_property": ["r²SCAN single point, 2 runs (12 atoms): 10 s (54 k-points) and 35 s (432 k-points) on 4 vCPUs (AMD EPYC).", "r²SCAN relaxation (12 atoms, 225 k-points, 4 steps): 11 s on 16 vCPUs (AMD EPYC).", "r²SCAN DFPT electron–phonon coupling with its ground state, Boltzmann resistivity and Eliashberg equations (12 atoms, 324 k-points, 12-point q-mesh, 6,144-point fine k- and q-mesh): 2.1 h on 60 vCPUs (Intel Xeon).", "Together these used 127 vCPU-hours."]}}